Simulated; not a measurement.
{"formula": "CaGeTe2", "space_group": "Pm", "property": "relaxed structure and formation energy", "method": {"name": "r²SCAN+rVV10", "program": "dft", "known_error": "On compounds with a large volume per atom in our tests, it missed measured formation enthalpies by 0.06 eV per atom and volumes by 1.7% on average. Its competing phases and elements may have used any of our builds. Put on one zero, their energies agreed within 0.13 meV per atom in nine of ten, but about one magnetic run in fifty ended in another state."}, "notes": ["A learned potential took the relaxation's first steps, and DFT finished it. No distortion of lower symmetry was looked for, except any that an order of spins or orbitals brings, so the crystal may be unstable against one.", "The values with spin–orbit coupling rest on a further run, with no atom moved. All the others leave it out.", "The hull is built from a list of measured and predicted phases of these elements, in the same method. Most of those were relaxed by a learned potential and then loosely by DFT, which in a few left the potential's cell as it was.", "A label such as Te1 counts that element's sites, in the structure's order.", "The formation energy is relative to fcc Ca, diamond Ge and trigonal Te.", "Our list of phases has no other structure of this formula, so none was compared.", "Without spin–orbit coupling, a narrow gap in r²SCAN+rVV10 of a compound of Sb, Te, Hg or Tl can be too wide as well as too narrow.", "With spin–orbit coupling a gap in r²SCAN+rVV10 is usually too narrow, so it needn't be nearer the real one than the gap without."], "structure": {"cell": {"a": 4.486, "b": 4.326, "c": 6.294, "beta": 92.11}, "sites": [["Ca", "1a", 0, 0, 0], ["Ge", "1b", 0.4257, 0.5, 0.5452], ["Te", "1a", 0.0147, 0, 0.5034], ["Te", "1b", 0.4964, 0.5, 0.988]], "relaxed_in": "r²SCAN+rVV10", "before_relaxation": {"source": "a calculated one from the Alexandria database", "space_group": "Pm", "cell": {"a": 4.517, "b": 4.365, "c": 6.349, "beta": 91.98}, "sites": [["Ca", "1a", 0, 0, 0], ["Ge", "1b", 0.4292, 0.5, 0.5455], ["Te", "1a", 0.0136, 0, 0.5041], ["Te", "1b", 0.4963, 0.5, 0.9906]]}}, "values": {"formation_energy_eV_per_atom": -0.951, "energy_above_hull_meV_per_atom": 47, "cohesive_energy_eV_per_atom": 3.77, "band_gap_eV": 1.09, "gap_is_direct": false, "least_direct_gap_eV": 1.17, "density_g_per_cm3": 5.01, "volume_Å3_per_atom": 30.51, "magnetic_order": "none", "formation_energy_with_spin_orbit_eV_per_atom": -0.943, "band_gap_with_spin_orbit_eV": 0.92, "least_direct_gap_with_spin_orbit_eV": 1.01, "dimensions_of_bonding": 3, "is_polar": true, "nearest_neighbours_Å": {"Ge–Te": 2.79, "Ca–Te": 3.11}, "neighbours": {"Ca": "6 Te (2 at 3.11, 3 at 3.13 and 1 at 3.17 Å) [CaTe₆ octahedron]", "Ge": "6 Te (3 at 2.79 to 2.85 and 3 at 3.43 to 3.53 Å) [GeTe₃ trigonal pyramid]", "Te1": "4 Ge (2 at 2.85 and 2 at 3.43 Å) and 2 Ca at 3.13 and 3.17 Å", "Te2": "1 Ge at 2.79 Å and 4 Ca (2 at 3.11 and 2 at 3.13 Å)"}, "lowest_mixture_of_other_formulas": [{"formula": "CaTe", "space_group": "Fm-3m", "share_of_atoms": 0.5, "formation_energy_eV_per_atom": -1.927, "structure_is_from": "the Materials Project"}, {"formula": "GeTe", "space_group": "R-3m", "share_of_atoms": 0.5, "formation_energy_eV_per_atom": -0.069, "structure_is_from": "Alexandria"}], "energy_above_that_mixture_meV_per_atom": 47}, "notes_on_the_results": {"notes": ["Through its 6 Te, Ca shares edges with 4 Ca and 8 Ge, and corners with 6 Ca (Ca–Te–Ca 177 to 178°). Through its 6 Te, Ge shares edges with 8 Ca and 4 Ge, and corners with 6 Ge (Ge–Te–Ge 166 to 168°).", "The relaxed crystal is itself among the listed phases, one from Alexandria.", "No moments survive from a start with parallel spins.", "The band gap is indirect, from the zone-boundary point k = (0.5, 0, 0) to a point near k = (0.48, 0.05, 0.44). The least direct gap lies at a point near k = (0.48, 0.04, 0.43). Here k is in the reciprocal axes of the conventional cell."]}, "run_times": {"relaxation_and_ground_state": ["The learned potential PET-MAD, first guess at the structure, which DFT may not use (4 atoms): 9 s on 4 vCPUs (Intel Xeon).", "r²SCAN+rVV10 single point, 3 runs (4 atoms): from 7 s (60 k-points) to 19 s (288 k-points) on 4 vCPUs (AMD EPYC), summing to 37 s.", "r²SCAN+rVV10 relaxation (4 atoms, 72 k-points, 6 steps): 11 s on 4 vCPUs (AMD EPYC).", "r²SCAN+rVV10 relaxation (4 atoms, 288 k-points, 5 steps): 16 s on 16 vCPUs (AMD EPYC).", "r²SCAN+rVV10 single point with band energies, 5 runs (4 atoms, 72 k-points): from 9 s (bands at 31 k-points) to 19 s (bands at 160 k-points) on 4 vCPUs (AMD EPYC), summing to 63 s.", "r²SCAN+rVV10+SOC single point with band energies, 2 runs (4 atoms, 60 k-points): 17 s (bands at 12 k-points) and 27 s (with a search for the band edges over many further k-points) on 4 vCPUs.", "Together these used 15 vCPU-minutes."]}}